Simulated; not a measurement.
{"series": "Scattering at the faces of CoSi2 (fluorite), with half of a further layer, as a strip between two straight steps", "what_changes": "the face", "about": "These values are gathered from the members' own records, and the series may have further members that aren't given here. A pair of members is compared in the methods that have both. The methods disagree on it if two put it in opposite orders, each by more than any stated margin, and it's otherwise too close to tell if one is within that margin. Signs are counted likewise. A percentage is null where the mean size is within the margin. Agreement between methods doesn't show that they're right.", "quantities": [{"quantity": "drift_lost", "methods_and_checks": ["Plane-wave PAW DFT in the DFT code gave the probabilities with which the face reflects each Bloch state at the Fermi level of a half-infinite crystal into each other one. Boltzmann's equation then gave what that costs a current along the face, with the crystal's own band velocities and one mean free path for all states. Nothing is fitted. Structures were relaxed in r²SCAN (with rVV10 under a sheet), in cells about 1 nm wide, but for steps and ordered layers. A learned potential first relaxed any defects and roughness, and annealed or melted any cover that was laid at random, which may have ordered. All methods share those structures. Faces and their endings were chosen by their geometry, and not by their energies. drift_lost is 0 for a face that keeps every electron's velocity along it, and 1 for a diffuse one, and it passes 1 where electrons are turned back. One minus it is the specularity that gives a thick film the same resistivity under Fuchs' boundary condition on this crystal's own Fermi surface. That isn't the one that the free-electron formula would fit, nor the share that keeps its wavevector. The added resistivity times the thickness is for one such face on a film that is much thicker than the mean free path, and doesn't depend on that path. Both are means over the current's directions in the face, unless one is named. A point defect's cross-section is the rise in drift_lost over the flat bare face's, times the area for each defect. The atoms are frozen. Left out are roughness on scales beyond the cell, any conduction by surface states or by a covering layer itself, collisions while an electron lingers at the face, and a thin film's own quantised bands. This method missed its lab check. The main method differed from 14 measured rises in resistivity of thin single-crystal films, of 6 elemental metals, by a factor of 1.8 on average (all too low), with a guessed roughness or cover and the other face diffuse. In the one magnet it was over fourfold too low. It differed from 12 measured effects of covering or roughening a face by a factor of 2.0 on average, and on differences between one metal's covers did hardly better than predicting none. Nearly all of those measurements are from one laboratory. No compound has a firm check. Earlier calculations of scattering at faces missed too. For adsorbates in eight small cells, a cutoff of 570 eV, a thicker slab and a denser self-consistent mesh each moved drift_lost by at most 1.5%, four times the summed k-points by at most 3% (but one bare face's by 7%), and a deeper and finer relaxation by at most 6%. Cells 1.5 times as wide moved it by at most 3% for four rough faces and by +13% for an oxidised one, and raised four lone adsorbates' cross-sections by 0 to 23%. A smearing of 0.2 eV can itself change a face's reflections. Quantum wave packets, in tight-binding models fitted to DFT, were run on wide unrelaxed films 4 to 10 nm thick, with a lifetime of 15 fs. Their rise over the bulk's resistivity was the following multiple of this model's for the same finite film: 1.07 to 1.4 for rough Cu(111) and Cu(100), 1.4 to 1.6 for rough Rh(111), 1.6 to 2.4 for rough Mo(100), 0.8 to 0.9 for flat Cu(111), 1.2 to 1.3 for flat Rh(111), and 1.6 to 1.9 for flat Mo(100). On flat Cu(100) they gave a rise of 2 to 4%, where this model gives under 0.5%."], "members": [{"member": "CoSi2(111), ending in Si that lies 0.77 Å above the next layer, of Co", "note": "A whole layer of the conductor is 3.07 Å thick. Its steps are about 13.0 Å apart.", "r²SCAN": 0.562, "PBEsol": 0.586, "LAK": 0.543}, {"member": "CoSi2(100), ending in Si", "note": "A whole layer of the conductor is 2.66 Å thick. Its steps are about 15.0 Å apart. In this cell the flat bare face is reconstructed, with its outermost atoms 0.17 Å rms off the crystal's period. It may differ in another cell or when warm.", "r²SCAN": 0.466, "PBEsol": 0.471, "LAK": 0.456}, {"member": "CoSi2(110)", "note": "A whole layer of the conductor is 1.88 Å thick. Its steps are about 15.9 Å apart. In this cell the flat bare face is reconstructed, with its outermost atoms 0.09 Å rms off the crystal's period. It may differ in another cell or when warm.", "r²SCAN": 0.456, "PBEsol": 0.453, "LAK": 0.452}], "agreement": {"margin": 0.02, "all methods": {"on_each_member's_sign": {"agree": 3, "disagree": 0}, "on_each_pair's_order": {"agree": 2, "disagree": 0, "too_close_to_tell": 1}}, "PBEsol against r²SCAN": {"on_each_member's_sign": {"agree": 3, "disagree": 0}, "on_each_pair's_order": {"agree": 2, "disagree": 0, "too_close_to_tell": 1}, "mean_difference": 0.00867, "mean_absolute_difference_as_percent_of_the_mean_size": 2.2, "mean_absolute_difference_in_changes_between_members_as_percent_of_their_mean_size": 25.5}, "LAK against r²SCAN": {"on_each_member's_sign": {"agree": 3, "disagree": 0}, "on_each_pair's_order": {"agree": 2, "disagree": 0, "too_close_to_tell": 1}, "mean_difference": -0.011, "mean_absolute_difference_as_percent_of_the_mean_size": 2.2, "mean_absolute_difference_in_changes_between_members_as_percent_of_their_mean_size": 14.2}}}, {"quantity": "one face's added resistivity times the film's thickness, in µΩ cm nm", "methods_and_checks": ["Plane-wave PAW DFT in the DFT code gave the probabilities with which the face reflects each Bloch state at the Fermi level of a half-infinite crystal into each other one. Boltzmann's equation then gave what that costs a current along the face, with the crystal's own band velocities and one mean free path for all states. Nothing is fitted. Structures were relaxed in r²SCAN (with rVV10 under a sheet), in cells about 1 nm wide, but for steps and ordered layers. A learned potential first relaxed any defects and roughness, and annealed or melted any cover that was laid at random, which may have ordered. All methods share those structures. Faces and their endings were chosen by their geometry, and not by their energies. drift_lost is 0 for a face that keeps every electron's velocity along it, and 1 for a diffuse one, and it passes 1 where electrons are turned back. One minus it is the specularity that gives a thick film the same resistivity under Fuchs' boundary condition on this crystal's own Fermi surface. That isn't the one that the free-electron formula would fit, nor the share that keeps its wavevector. The added resistivity times the thickness is for one such face on a film that is much thicker than the mean free path, and doesn't depend on that path. Both are means over the current's directions in the face, unless one is named. A point defect's cross-section is the rise in drift_lost over the flat bare face's, times the area for each defect. The atoms are frozen. Left out are roughness on scales beyond the cell, any conduction by surface states or by a covering layer itself, collisions while an electron lingers at the face, and a thin film's own quantised bands. This method missed its lab check. The main method differed from 14 measured rises in resistivity of thin single-crystal films, of 6 elemental metals, by a factor of 1.8 on average (all too low), with a guessed roughness or cover and the other face diffuse. In the one magnet it was over fourfold too low. It differed from 12 measured effects of covering or roughening a face by a factor of 2.0 on average, and on differences between one metal's covers did hardly better than predicting none. Nearly all of those measurements are from one laboratory. No compound has a firm check. Earlier calculations of scattering at faces missed too. For adsorbates in eight small cells, a cutoff of 570 eV, a thicker slab and a denser self-consistent mesh each moved drift_lost by at most 1.5%, four times the summed k-points by at most 3% (but one bare face's by 7%), and a deeper and finer relaxation by at most 6%. Cells 1.5 times as wide moved it by at most 3% for four rough faces and by +13% for an oxidised one, and raised four lone adsorbates' cross-sections by 0 to 23%. A smearing of 0.2 eV can itself change a face's reflections. Quantum wave packets, in tight-binding models fitted to DFT, were run on wide unrelaxed films 4 to 10 nm thick, with a lifetime of 15 fs. Their rise over the bulk's resistivity was the following multiple of this model's for the same finite film: 1.07 to 1.4 for rough Cu(111) and Cu(100), 1.4 to 1.6 for rough Rh(111), 1.6 to 2.4 for rough Mo(100), 0.8 to 0.9 for flat Cu(111), 1.2 to 1.3 for flat Rh(111), and 1.6 to 1.9 for flat Mo(100). On flat Cu(100) they gave a rise of 2 to 4%, where this model gives under 0.5%."], "members": [{"member": "CoSi2(111), ending in Si that lies 0.77 Å above the next layer, of Co", "note": "A whole layer of the conductor is 3.07 Å thick. Its steps are about 13.0 Å apart.", "r²SCAN": 10.61, "PBEsol": 10.89, "LAK": 10.35}, {"member": "CoSi2(100), ending in Si", "note": "A whole layer of the conductor is 2.66 Å thick. Its steps are about 15.0 Å apart. In this cell the flat bare face is reconstructed, with its outermost atoms 0.17 Å rms off the crystal's period. It may differ in another cell or when warm.", "r²SCAN": 7.64, "PBEsol": 7.78, "LAK": 7.42}, {"member": "CoSi2(110)", "note": "A whole layer of the conductor is 1.88 Å thick. Its steps are about 15.9 Å apart. In this cell the flat bare face is reconstructed, with its outermost atoms 0.09 Å rms off the crystal's period. It may differ in another cell or when warm.", "r²SCAN": 7.9, "PBEsol": 7.69, "LAK": 7.95}], "agreement": {"margin": 0.3, "all methods": {"on_each_member's_sign": {"agree": 3, "disagree": 0}, "on_each_pair's_order": {"agree": 2, "disagree": 0, "too_close_to_tell": 1}}, "PBEsol against r²SCAN": {"on_each_member's_sign": {"agree": 3, "disagree": 0}, "on_each_pair's_order": {"agree": 2, "disagree": 0, "too_close_to_tell": 1}, "mean_difference": 0.07, "mean_absolute_difference_as_percent_of_the_mean_size": 2.4, "mean_absolute_difference_in_changes_between_members_as_percent_of_their_mean_size": 16.5}, "LAK against r²SCAN": {"on_each_member's_sign": {"agree": 3, "disagree": 0}, "on_each_pair's_order": {"agree": 2, "disagree": 0, "too_close_to_tell": 1}, "mean_difference": -0.143, "mean_absolute_difference_as_percent_of_the_mean_size": 2.0, "mean_absolute_difference_in_changes_between_members_as_percent_of_their_mean_size": 10.4}}}]}